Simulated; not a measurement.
{"formula": "Cu2MgO4", "space_group": "I4_1/amd", "property": "large polarons", "method": {"name": "r²SCAN, by Fröhlich's model and Feynman's solution of it, from the band masses, the Born charges and the vibrations at Γ", "program": "dft", "known_error": "In our tests on six simple semiconductors and halides, the electrons' coupling lay within 20% of the value that follows from measurements in five (listed by Devreese, arXiv:cond-mat/0004497) and was half of it in CuCl (whose measured phonon we took from memory), and holes, edges of d or f bands and compounds of Pb, Bi or Po weren't tested."}, "notes": ["Masses are in electron masses, at the polar phonons' energy from each band edge, and α is the Fröhlich coupling. The model leaves out short-range forces, which can trap a carrier whatever its α.", "Here k is in the reciprocal vectors of the cell that is given.", "The remaining notes are on the crystal's structure and ground state.", "In our tests on oxides and fluorides of Cu or Ag that is beyond divalent, the gap in r²SCAN was typically 45 to 65% narrower than HSE06's, which may itself be too wide."], "caution": "Some of these results are doubtful; see the notes after them.", "structure": {"origin_choice": 2, "cell": {"a": 5.409, "c": 10.755}, "sites": [["Cu", "8c", 0, 0, 0], ["Mg", "4b", 0, 0.25, 0.375], ["O", "16h", 0, 0.0241, 0.7466]], "relaxed_in": "r²SCAN", "starting_structure": "a calculated one from the Materials Project"}, "values": {"electron_frohlich_coupling": null, "electron_polaron_binding_meV": null, "electron_polaron_mass_m_e": null, "hole_frohlich_coupling": 2.57, "hole_polaron_binding_meV": 147, "hole_polaron_mass_m_e": null, "mean_longitudinal_polar_phonon_meV": 55}, "ground_state": {"method": "r²SCAN", "program": "dft", "energy_above_hull_meV_per_atom": 46, "magnetic_order": "none"}, "notes_on_the_results": {"notes": ["ε∞ is 5.73 and ε₀ is 9.17, and 1/ε∞ − 1/ε₀, as a mean over directions, is 0.0675. The longitudinal polar modes that screen most lie between 21 and 92 meV. One mean stands for them only roughly.", "Electrons, at a point near k = (0.49, 0.45, 0.5): the conductivity mass is 1.6, and α uses ⟨√m⟩² = 2.4. Summed over the polar modes, α is 1.83, and with a mean phonon of 56 meV the length √(ħ/2mω) is 5.4 Å. That is only a few atomic spacings, so the model's values are rough. The polaron is bound by 105 meV, and its mass is 2.5. With the band's anisotropy, the coupling adds to the polaron's mass, to first order, as α = 2.43 would in a round band. By direction and band, the masses run from about 1.3 to 35 or more, so one mass stands for them only roughly. The band is no ellipsoid, and by a rough estimate its warping could change the polaron's mass by over a fifth. None of these numbers for the electrons counts as a value, since their band is so far from a parabola that the conductivity mass may be far too light.", "Holes, at Γ: the conductivity mass is 4.6, and α uses ⟨√m⟩² = 5.5. Summed over the polar modes, α is 2.57, and with a mean phonon of 55 meV the length √(ħ/2mω) is 3.6 Å. The polaron is bound by 147 meV, and its mass is 7.8. By direction and band, the masses run from about 1.7 to 12 or more, so one mass stands for them only roughly. So heavy a carrier, with so short a length, may really be a small polaron, which this model doesn't describe. Many carriers would lie further from the edge than the band was followed, so the conductivity mass and the polaron's mass are rough. The band is no ellipsoid, and by a rough estimate its warping could change the polaron's mass by over a fifth. So the polaron's mass counts as no value.", "Each band within 0.12 eV of an edge is calculated out to 0.4 Å⁻¹ from it, and interpolated smoothly between the calculated directions. The conductivity mass is from the carriers' mean squared speed in those bands, by Boltzmann's weights. Their kT is set to two fifths of the phonons' energy, so that a parabolic band's current would be carried at that energy.", "For the coupling and the range of masses, a band is taken as a parabola in each direction, which understates α and the polaron's mass where it flattens further out. Where it doesn't reach the phonons' energy, the parabola is fitted where it comes nearest to that, and is rough. In the coupling, a split-off band counts by its Boltzmann factor at 300 K, or is left out if it's over 0.04 eV away and flat in some direction. A polaron's mass is the conductivity mass times the factor that Feynman's whole solution gives for the ellipsoid that best fits its band.", "With so narrow a calculated gap, ε∞ and a light band's mass can be far off, and the polarons' values with them.", "The remaining notes are on the crystal's structure and ground state.", "Another structure of this formula, one from the Materials Project in space group I4_1/a, lies 35 meV per atom below the crystal."]}, "run_times": {"this_property": ["r²SCAN DFPT Γ-point phonons, permittivity and Born charges with their ground state (14 atoms, 147 k-points, further k-points of its own for the field's response): 28 s on 16 vCPUs (AMD EPYC).", "r²SCAN single point with band energies (14 atoms, 147 k-points, bands at 393 k-points): 12 s on 16 vCPUs (AMD EPYC).", "r²SCAN single point with band energies, 2 runs (14 atoms, 147 k-points): 10 s (bands at 1 k-point) and 19 s (bands at 49 k-points) on 4 vCPUs (Intel Xeon).", "r²SCAN single point with band energies (14 atoms, 147 k-points, bands at 393 k-points): 28 s on 4 vCPUs (Intel Xeon).", "Together these used 14 vCPU-minutes."]}}